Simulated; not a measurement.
{"material": "amorphous Ge₄₂As₂₄Se₃₄", "nominal_atomic_percent": {"As": 24.0, "Ge": 42.0, "Se": 34.0}, "how_its_cells_were_made": "A learned potential (a NEP) cooled 6 melts of about 100 atoms (starting temperature 1200 K) at 0.7 K/ps, under 0.3 GPa, and another, PET-MAD, annealed them. VASP, in r²SCAN+rVV10 without spin, then relaxed each glass's atoms and volume at 0 K. The melts were cooled under a load, which was chosen to bring six trial glasses near their measured densities. So fast a quench leaves more disorder than a real glass has, and the composition may really crystallise or unmix.", "cell": "Number 2 of 6. One cell's values scatter about the glass's.", "atoms_in_the_cell": {"As": 24, "Ge": 42, "Se": 34}, "structure": {"method": "A learned potential's quench, last relaxed in r²SCAN+rVV10 by our DFT code.", "cubic_cell_side_angstrom": 13.689, "positions_angstrom": {"As": [[9.96, 7.73, 5.32], [4.15, 8.93, 4.08], [5.11, 2.67, 7.89], [10.01, 4.4, 6.8], [4.86, 7.39, 7.87], [11.46, 5.8, 5.28], [7.85, 6.75, 4.44], [8.28, 7.42, 0.24], [6.84, 12.9, 8.03], [12.93, 13.47, 8.87], [5.2, 12.12, 9.71], [3.07, 5.2, 7.33], [8.75, 4.79, 3.26], [1.56, 7.25, 7.27], [11.68, 2.65, 6.4], [5.79, 0.76, 6.47], [7.72, 9.46, 10.97], [5.11, 6.09, 11.62], [7.05, 6.3, 7.96], [10.83, 1.05, 8.16], [0.02, 0.92, 10.93], [8.13, 1.09, 5.65], [1.62, 11.6, 7.49], [3.94, 11.62, 6.81]], "Ge": [[6.65, 4.37, 2.03], [1.23, 0.52, 7.36], [4.06, 0.21, 11.06], [3.02, 5.25, 1.74], [0.88, 11.21, 5.14], [6.39, 8.02, 12.49], [13.2, 3.94, 7.83], [4.02, 7.78, 10.14], [12.45, 3.92, 0.43], [2.2, 1.3, 9.78], [3.27, 11.2, 4.47], [8.22, 0.78, 9.31], [12.07, 9.9, 9.4], [7.96, 13.63, 3.42], [5.04, 9.4, 6.4], [12.84, 3.06, 10.08], [6.34, 9.91, 3.43], [10.61, 11.03, 2.29], [10.89, 0.97, 1.28], [0.87, 9.58, 8.98], [0.22, 8.04, 2.58], [1.51, 4.31, 12.2], [3.91, 10.08, 11.26], [2.97, 2.71, 1.59], [12.06, 12.49, 0.95], [6.92, 5.17, 10.18], [6.15, 12.15, 2.38], [6.18, 4.43, 6.55], [8.17, 3.54, 5.3], [6.63, 2.65, 9.84], [8.0, 8.32, 2.51], [9.4, 9.36, 12.79], [9.41, 5.11, 13.34], [9.41, 8.8, 7.73], [4.89, 1.18, 0.9], [0.3, 8.53, 12.5], [12.85, 6.35, 7.32], [0.19, 0.81, 3.25], [6.88, 11.72, 11.42], [5.61, 11.67, 13.61], [10.39, 8.71, 3.05], [11.76, 9.8, 11.94]], "Se": [[12.95, 4.96, 11.6], [2.75, 3.64, 10.31], [9.11, 5.79, 10.98], [5.18, 6.28, 1.94], [7.24, 10.15, 5.69], [9.75, 12.2, 4.16], [12.06, 2.3, 2.88], [11.39, 7.49, 8.95], [1.44, 10.5, 11.29], [5.56, 2.59, 3.07], [10.71, 10.88, 7.71], [1.47, 6.12, 3.4], [1.02, 9.57, 1.0], [4.32, 5.28, 5.26], [10.5, 2.71, 9.85], [11.02, 2.25, 13.01], [2.12, 6.24, 13.42], [8.68, 13.24, 11.32], [11.96, 12.17, 12.31], [0.63, 13.01, 1.49], [4.71, 9.32, 0.03], [13.31, 9.15, 4.67], [4.03, 12.99, 3.07], [5.56, 1.81, 12.01], [11.77, 7.18, 1.84], [1.44, 3.52, 6.57], [1.7, 6.94, 9.72], [13.1, 13.15, 5.07], [3.48, 12.77, 13.15], [1.0, 2.51, 13.68], [8.82, 11.12, 0.68], [7.24, 3.99, 13.46], [2.09, 2.1, 3.76], [8.59, 1.28, 1.58]]}}, "density": {"method": "The volume that VASP's r²SCAN+rVV10 gave after the learned potential's quench.", "known_error": "It was about 4% under the measured density in 32 chalcogenide glasses and films.", "g_per_cm3": 4.88}, "thermal_conductivity": {"method": "Calculated by the harmonic theory of Allen and Feldman, in r²SCAN+rVV10 without spin, by our plane-wave PAW DFT code. That relaxed the cell's atoms again at its volume, to 0.003 eV/Å, and found its force constants by perturbation theory, at 300 eV and Γ. They were interpolated to 4×4×4 wavevectors. The long-ranged forces of the Born charges are left out in this cell, where the filled and empty levels at that k-point, which may be a defect's, lie within 0.5 eV, and the levels there are smeared by 0.05 eV. A mode's diffusivity sums its couplings to the others by the heat flux, and we gave that sum's delta function a Gaussian's standard deviation of 0.46 meV, which is four spacings of the lower half of the modes. The modes have Bose–Einstein statistics, and the structure is frozen at every temperature. Anharmonicity, the long free paths of sound waves, any electrons' heat and a film's interfaces are left out.", "known_error": "It usually reads low, and it failed its check on changes. For about 35 chalcogenide glasses and films at room temperature, it gave a median of about 0.75 of the measured value, and 0.6 to 1.15 for eight in ten. Most bulk selenides read about 0.7, as did Ge₂Sb₂Te₅, the best-measured film, while one laboratory's films and two Te-rich glasses mostly read high. It followed the changes among bulk Ge–Ga–Se glasses, but among like tellurides it did worse than assuming none. Other temperatures are unchecked, and many such glasses soften or crystallise below 600 K.", "at_300_k_w_per_m_k": 0.215, "along_x_y_and_z_at_300_k_w_per_m_k": [0.21, 0.215, 0.221], "by_temperature_w_per_m_k": {"100 K": 0.188, "150 K": 0.204, "200 K": 0.21, "250 K": 0.213, "300 K": 0.215, "400 K": 0.217, "500 K": 0.218, "600 K": 0.219}}, "run_times": ["r²SCAN+rVV10 relaxation, perturbation theory and Allen–Feldman sums in our DFT code (100 atoms): 880 s on 16 vCPUs (AMD EPYC)."]}